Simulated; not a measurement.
{"formula": "BaLaCuSeS2", "space_group": "Cmcm", "property": "infrared spectrum", "method": {"name": "r²SCAN+rVV10, from the harmonic vibrations at Γ and the Born charges, with the response to a field in r²SCAN", "program": "dft", "known_error": "In our tests of r²SCAN on 200 measured infrared and Raman lines of 41 crystals, half of the frequencies were within 1.6% and nine in ten within 7%, soft ones worst, but no intensity was compared with a measurement."}, "notes": ["By symmetry, the optical modes are 5Ag + 4B1g + B2g + 5B3g, seen in Raman spectra alone; 6B1u + 6B2u + 4B3u, seen in infrared spectra alone; and 2Au, seen in neither.", "Only a few kinds of bond are examined in naming a mode's motion, so it may also stretch others.", "The lines are at their harmonic, transverse frequencies. Stability away from Γ wasn't calculated. Intensities are areas, averaged over directions and for a mole of the formula as it's written. A relative one has the largest as 100, and is null where symmetry forbids the line. Brackets give the direction of the field that is absorbed. Only the main shares of the kinetic energy are given.", "The remaining notes are on the crystal's structure and ground state.", "r²SCAN+rVV10 puts Cu's and Ag's filled d levels too high, so such a compound's gap is typically 0.6 to 1.1 eV too narrow, and can close."], "values": {"infrared_active_lines": 16, "strongest_line_cm-1": 197, "its_intensity_km_per_mol": 610, "total_intensity_km_per_mol": 1842, "highest_polar_longitudinal_frequency_cm-1": 283, "lines": [{"frequency_cm-1": 44, "symmetry": "B1u (∥ c)", "relative_intensity": 2, "raman_active": false, "kinetic_energy": "Ba 39%, La 37%"}, {"frequency_cm-1": 57, "symmetry": "B1g", "relative_intensity": null, "raman_active": true, "kinetic_energy": "Ba 44%, Cu 32%, Se 22%"}, {"frequency_cm-1": 58, "symmetry": "B3g", "relative_intensity": null, "raman_active": true, "kinetic_energy": "Ba 83%"}, {"frequency_cm-1": 63, "symmetry": "Ag", "relative_intensity": null, "raman_active": true, "kinetic_energy": "Ba 40%, Cu 33%, Se 20%"}, {"frequency_cm-1": 66, "symmetry": "Au", "relative_intensity": null, "raman_active": false, "kinetic_energy": "La 86%"}, {"frequency_cm-1": 79, "symmetry": "B3u (∥ a)", "relative_intensity": 1, "raman_active": false, "kinetic_energy": "Cu 49%, La 40%"}, {"frequency_cm-1": 88, "symmetry": "B1g", "relative_intensity": null, "raman_active": true, "kinetic_energy": "Cu 53%, Ba 46%"}, {"frequency_cm-1": 90, "symmetry": "B3u (∥ a)", "relative_intensity": 0, "raman_active": false, "kinetic_energy": "Ba 61%, Cu 23%, La 16%"}, {"frequency_cm-1": 96, "symmetry": "B1u (∥ c)", "relative_intensity": 10, "raman_active": false, "kinetic_energy": "Cu 37%, La 29%, Ba 19%"}, {"frequency_cm-1": 96, "symmetry": "B2u (∥ b)", "relative_intensity": 7, "raman_active": false, "kinetic_energy": "Cu 53%, La 21%"}, {"frequency_cm-1": 104, "symmetry": "B3g", "relative_intensity": null, "raman_active": true, "kinetic_energy": "Cu 71%, S 16%"}, {"frequency_cm-1": 109, "symmetry": "Ag", "relative_intensity": null, "raman_active": true, "kinetic_energy": "Ba 56%, Cu 35%"}, {"frequency_cm-1": 112, "symmetry": "B1u (∥ c)", "relative_intensity": 2, "raman_active": false, "kinetic_energy": "La 50%, Cu 18%, S 16%"}, {"frequency_cm-1": 117, "symmetry": "B2u (∥ b)", "relative_intensity": 13, "raman_active": false, "kinetic_energy": "Ba 59%, La 33%"}, {"frequency_cm-1": 133, "symmetry": "B2u (∥ b)", "relative_intensity": 0, "raman_active": false, "kinetic_energy": "La 58%, Se 21%"}, {"frequency_cm-1": 134, "symmetry": "B1g", "relative_intensity": null, "raman_active": true, "kinetic_energy": "Se 76%, Cu 15%"}, {"frequency_cm-1": 135, "symmetry": "B3u (∥ a)", "relative_intensity": 22, "raman_active": false, "kinetic_energy": "Se 76%, Cu 15%"}, {"frequency_cm-1": 156, "symmetry": "Ag", "relative_intensity": null, "raman_active": true, "kinetic_energy": "Se 74%, Cu 23%"}, {"frequency_cm-1": 170, "symmetry": "B2u (∥ b)", "relative_intensity": 12, "raman_active": false, "kinetic_energy": "Se 51%, La 36%"}, {"frequency_cm-1": 179, "symmetry": "B3g", "relative_intensity": null, "raman_active": true, "kinetic_energy": "Se 92%"}, {"frequency_cm-1": 184, "symmetry": "B1u (∥ c)", "relative_intensity": 51, "raman_active": false, "kinetic_energy": "Se 61%, La 33%"}, {"frequency_cm-1": 192, "symmetry": "Au", "relative_intensity": null, "raman_active": false, "kinetic_energy": "S 86%"}, {"frequency_cm-1": 197, "symmetry": "B3u (∥ a)", "relative_intensity": 100, "raman_active": false, "kinetic_energy": "S 83%"}, {"frequency_cm-1": 202, "symmetry": "B1u (∥ c)", "relative_intensity": 37, "raman_active": false, "kinetic_energy": "S 75%, La 18%"}, {"frequency_cm-1": 209, "symmetry": "B2g", "relative_intensity": null, "raman_active": true, "kinetic_energy": "S 100%"}, {"frequency_cm-1": 212, "symmetry": "B1g", "relative_intensity": null, "raman_active": true, "kinetic_energy": "S 97%"}, {"frequency_cm-1": 235, "symmetry": "B3g", "relative_intensity": null, "raman_active": true, "kinetic_energy": "S 79%", "motion": "stretches Cu–S"}, {"frequency_cm-1": 236, "symmetry": "B1u (∥ c)", "relative_intensity": 1, "raman_active": false, "kinetic_energy": "S 72%, Cu 22%", "motion": "stretches Cu–S"}, {"frequency_cm-1": 236, "symmetry": "B2u (∥ b)", "relative_intensity": 37, "raman_active": false, "kinetic_energy": "S 78%"}, {"frequency_cm-1": 248, "symmetry": "Ag", "relative_intensity": null, "raman_active": true, "kinetic_energy": "S 89%", "motion": "stretches Cu–S"}, {"frequency_cm-1": 251, "symmetry": "B3g", "relative_intensity": null, "raman_active": true, "kinetic_energy": "S 88%", "motion": "stretches Cu–S"}, {"frequency_cm-1": 258, "symmetry": "Ag", "relative_intensity": null, "raman_active": true, "kinetic_energy": "S 98%"}, {"frequency_cm-1": 265, "symmetry": "B2u (∥ b)", "relative_intensity": 7, "raman_active": false, "kinetic_energy": "S 84%"}]}, "structure": {"cell": {"a": 4.173, "b": 13.638, "c": 11.053}, "sites": [["Ba", "4c", 0, 0.2444, 0.25], ["La", "4a", 0, 0, 0], ["Cu", "4c", 0, 0.5321, 0.25], ["Se", "4c", 0, 0.9252, 0.25], ["S", "8f", 0, 0.3683, 0.5791]], "relaxed_in": "r²SCAN+rVV10", "starting_structure": "a calculated one from the Open Quantum Materials Database"}, "ground_state": {"method": "r²SCAN+rVV10", "program": "dft", "energy_above_hull_meV_per_atom": 27, "magnetic_order": "none"}, "notes_on_the_results": {"notes": ["The Born charges, as means over directions and each element's atoms, are 2.86 for Ba, 3.88 for La, 0.38 for Cu, −2.32 for Se and −2.40 for S. A line's dipole needn't follow from the mean Born charges, since their principal values run from 2.24 to 3.51 for Ba, from 2.26 to 4.99 for La, from −2.94 to −1.92 for Se and from −2.86 to −1.71 for S."]}, "run_times": {"this_property": ["r²SCAN+rVV10 finite-difference Γ-point phonons with their ground state (12 atoms, 81 k-points): 1.7 min on 16 vCPUs (AMD EPYC).", "r²SCAN DFPT permittivity and Born charges with their ground state (12 atoms, 81 k-points, further k-points of its own for the field's response): 33 s on 16 vCPUs (AMD EPYC).", "Together these used 36 vCPU-minutes."]}}